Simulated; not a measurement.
{"series": "In in Ge", "what_changes": "the dopant's concentration, and with it the shape of its ordered array", "about": "These values are gathered from the members' own records, and the series may have further members that aren't given here. A pair of members is compared in the methods that have both. The methods disagree on it if two put it in opposite orders, each by more than any stated margin, and it's otherwise too close to tell if one is within that margin. Signs are counted likewise. A percentage is null where the mean size is within the margin. Agreement between methods doesn't show that they're right.", "quantities": [{"quantity": "free electrons for each dopant, with holes negative", "methods_and_checks": ["Plane-wave PAW calculations in VASP 6.6.1 (our patched build) of ordered supercells with the undoped lattice, on r²SCAN's structures (with rVV10 in a layered host), with no spin–orbit coupling. Our own script unfolds their bands onto the host's."], "members": [{"member": "0.463% of the Ge sites (2.0×10²⁰ cm⁻³)", "note": "In r²SCAN and TASK the undoped host has a valley further into the gap than the edge that is followed.", "r²SCAN": -1.0, "TASK": -1.0, "LAK": -1.0}, {"member": "0.781% of the Ge sites (3.4×10²⁰ cm⁻³)", "note": "In r²SCAN and TASK the undoped host has a valley further into the gap than the edge that is followed.", "r²SCAN": -1.0, "TASK": -1.0, "LAK": -1.0}, {"member": "1.56% of the Ge sites (6.8×10²⁰ cm⁻³)", "note": "In HSE06, r²SCAN and TASK the undoped host has a valley further into the gap than the edge that is followed.", "HSE06": -1.0, "r²SCAN": -1.0, "TASK": -1.0, "LAK": -1.0}, {"member": "1.85% of the Ge sites (8.1×10²⁰ cm⁻³)", "note": "In HSE06, r²SCAN and TASK the undoped host has a valley further into the gap than the edge that is followed.", "HSE06": -1.0, "r²SCAN": -1.0, "TASK": -1.0, "LAK": -1.0}, {"member": "3.12% of the Ge sites (1.4×10²¹ cm⁻³)", "note": "In HSE06, r²SCAN and TASK the undoped host has a valley further into the gap than the edge that is followed.", "HSE06": -1.0, "r²SCAN": -1.0, "TASK": -1.0, "LAK": -1.0}], "agreement": {"margin": 0.15, "all methods": {"on_each_member's_sign": {"agree": 5, "disagree": 0}, "on_each_pair's_order": {"agree": 0, "disagree": 0, "too_close_to_tell": 10}}, "TASK against r²SCAN": {"on_each_member's_sign": {"agree": 5, "disagree": 0}, "on_each_pair's_order": {"agree": 0, "disagree": 0, "too_close_to_tell": 10}, "mean_difference": 0.0, "mean_absolute_difference_as_percent_of_the_mean_size": 0.0, "mean_absolute_difference_in_changes_between_members_as_percent_of_their_mean_size": null}, "LAK against r²SCAN": {"on_each_member's_sign": {"agree": 5, "disagree": 0}, "on_each_pair's_order": {"agree": 0, "disagree": 0, "too_close_to_tell": 10}, "mean_difference": 0.0, "mean_absolute_difference_as_percent_of_the_mean_size": 0.0, "mean_absolute_difference_in_changes_between_members_as_percent_of_their_mean_size": null}, "HSE06 against r²SCAN": {"on_each_member's_sign": {"agree": 3, "disagree": 0}, "on_each_pair's_order": {"agree": 0, "disagree": 0, "too_close_to_tell": 3}, "mean_difference": 0.0, "mean_absolute_difference_as_percent_of_the_mean_size": 0.0, "mean_absolute_difference_in_changes_between_members_as_percent_of_their_mean_size": null}}}, {"quantity": "the change in the gap between the host's band edges, at the undoped lattice, in eV", "methods_and_checks": ["Plane-wave PAW calculations in VASP 6.6.1 (our patched build) of ordered supercells with the undoped lattice, on r²SCAN's structures (with rVV10 in a layered host), with no spin–orbit coupling. Our own script unfolds their bands onto the host's. None of these functionals has the carriers' dynamical screening, which narrows a real doped crystal's gap, and only the hybrid has part of their exchange. The gap's narrowing by carriers missed our check: for Si in β-Ga₂O₃ and Zn in GaAs, HSE06 gave only about 12% of that inferred from measurements, and the meta-GGAs about 5%. It missed our check on the differences between one host's dopants. The array's shape matters. For 147 dopants in two shapes of cell, scaled to one concentration, r²SCAN's change of gap differed by a median of 0.012 eV (28% of it), and for one in ten by over 0.04 eV, or more than its own size. The edges are the host's own, at Γ and at L, and each is the mean of any states that the dopant splits, at one k-point of the cell. Its own states, a split-off one or another valley may lie further into the gap."], "members": [{"member": "0.463% of the Ge sites (2.0×10²⁰ cm⁻³)", "note": "In r²SCAN and TASK the undoped host has a valley further into the gap than the edge that is followed.", "r²SCAN": -0.023, "TASK": -0.028, "LAK": -0.03}, {"member": "0.781% of the Ge sites (3.4×10²⁰ cm⁻³)", "note": "In r²SCAN and TASK the undoped host has a valley further into the gap than the edge that is followed.", "r²SCAN": -0.052, "TASK": -0.059, "LAK": -0.062}, {"member": "1.56% of the Ge sites (6.8×10²⁰ cm⁻³)", "note": "In HSE06, r²SCAN and TASK the undoped host has a valley further into the gap than the edge that is followed.", "HSE06": -0.092, "r²SCAN": -0.07, "TASK": -0.077, "LAK": -0.085}, {"member": "1.85% of the Ge sites (8.1×10²⁰ cm⁻³)", "note": "In HSE06, r²SCAN and TASK the undoped host has a valley further into the gap than the edge that is followed.", "HSE06": -0.137, "r²SCAN": -0.104, "TASK": -0.118, "LAK": -0.122}, {"member": "3.12% of the Ge sites (1.4×10²¹ cm⁻³)", "note": "In HSE06, r²SCAN and TASK the undoped host has a valley further into the gap than the edge that is followed.", "HSE06": -0.114, "r²SCAN": -0.098, "TASK": -0.113, "LAK": -0.123}], "agreement": {"margin": 0.01, "all methods": {"on_each_member's_sign": {"agree": 5, "disagree": 0}, "on_each_pair's_order": {"agree": 9, "disagree": 0, "too_close_to_tell": 1}}, "TASK against r²SCAN": {"on_each_member's_sign": {"agree": 5, "disagree": 0}, "on_each_pair's_order": {"agree": 9, "disagree": 0, "too_close_to_tell": 1}, "mean_difference": -0.0096, "mean_absolute_difference_as_percent_of_the_mean_size": 13.8, "mean_absolute_difference_in_changes_between_members_as_percent_of_their_mean_size": 13.0}, "LAK against r²SCAN": {"on_each_member's_sign": {"agree": 5, "disagree": 0}, "on_each_pair's_order": {"agree": 9, "disagree": 0, "too_close_to_tell": 1}, "mean_difference": -0.015, "mean_absolute_difference_as_percent_of_the_mean_size": 21.6, "mean_absolute_difference_in_changes_between_members_as_percent_of_their_mean_size": 21.2}, "HSE06 against r²SCAN": {"on_each_member's_sign": {"agree": 3, "disagree": 0}, "on_each_pair's_order": {"agree": 2, "disagree": 0, "too_close_to_tell": 1}, "mean_difference": -0.0237, "mean_absolute_difference_as_percent_of_the_mean_size": 26.1, "mean_absolute_difference_in_changes_between_members_as_percent_of_their_mean_size": 50.0}}}, {"quantity": "the change in the gap once the lattice is free, in eV", "methods_and_checks": ["Plane-wave PAW calculations in VASP 6.6.1 (our patched build) of ordered supercells with the undoped lattice, on r²SCAN's structures (with rVV10 in a layered host), with no spin–orbit coupling. Our own script unfolds their bands onto the host's. None of these functionals has the carriers' dynamical screening, which narrows a real doped crystal's gap, and only the hybrid has part of their exchange. The gap's narrowing by carriers missed our check: for Si in β-Ga₂O₃ and Zn in GaAs, HSE06 gave only about 12% of that inferred from measurements, and the meta-GGAs about 5%. It missed our check on the differences between one host's dopants. The array's shape matters. For 147 dopants in two shapes of cell, scaled to one concentration, r²SCAN's change of gap differed by a median of 0.012 eV (28% of it), and for one in ten by over 0.04 eV, or more than its own size. The edges are the host's own, at Γ and at L, and each is the mean of any states that the dopant splits, at one k-point of the cell. Its own states, a split-off one or another valley may lie further into the gap. To that is added the undoped host's change of gap, in r²SCAN, under the strain that would free the doped cell."], "members": [{"member": "0.463% of the Ge sites (2.0×10²⁰ cm⁻³)", "note": "In r²SCAN and TASK the undoped host has a valley further into the gap than the edge that is followed.", "r²SCAN": -0.03, "TASK": -0.035, "LAK": -0.037}, {"member": "0.781% of the Ge sites (3.4×10²⁰ cm⁻³)", "note": "In r²SCAN and TASK the undoped host has a valley further into the gap than the edge that is followed.", "r²SCAN": -0.064, "TASK": -0.072, "LAK": -0.075}, {"member": "1.56% of the Ge sites (6.8×10²⁰ cm⁻³)", "note": "In HSE06, r²SCAN and TASK the undoped host has a valley further into the gap than the edge that is followed.", "HSE06": -0.118, "r²SCAN": -0.096, "TASK": -0.102, "LAK": -0.111}, {"member": "1.85% of the Ge sites (8.1×10²⁰ cm⁻³)", "note": "In HSE06, r²SCAN and TASK the undoped host has a valley further into the gap than the edge that is followed.", "HSE06": -0.168, "r²SCAN": -0.135, "TASK": -0.149, "LAK": -0.153}, {"member": "3.12% of the Ge sites (1.4×10²¹ cm⁻³)", "note": "In HSE06, r²SCAN and TASK the undoped host has a valley further into the gap than the edge that is followed.", "HSE06": -0.165, "r²SCAN": -0.148, "TASK": -0.163, "LAK": -0.174}], "agreement": {"margin": 0.01, "all methods": {"on_each_member's_sign": {"agree": 5, "disagree": 0}, "on_each_pair's_order": {"agree": 9, "disagree": 0, "too_close_to_tell": 1}}, "TASK against r²SCAN": {"on_each_member's_sign": {"agree": 5, "disagree": 0}, "on_each_pair's_order": {"agree": 10, "disagree": 0}, "mean_difference": -0.0096, "mean_absolute_difference_as_percent_of_the_mean_size": 10.1, "mean_absolute_difference_in_changes_between_members_as_percent_of_their_mean_size": 9.1}, "LAK against r²SCAN": {"on_each_member's_sign": {"agree": 5, "disagree": 0}, "on_each_pair's_order": {"agree": 10, "disagree": 0}, "mean_difference": -0.0154, "mean_absolute_difference_as_percent_of_the_mean_size": 16.3, "mean_absolute_difference_in_changes_between_members_as_percent_of_their_mean_size": 14.7}, "HSE06 against r²SCAN": {"on_each_member's_sign": {"agree": 3, "disagree": 0}, "on_each_pair's_order": {"agree": 2, "disagree": 0, "too_close_to_tell": 1}, "mean_difference": -0.024, "mean_absolute_difference_as_percent_of_the_mean_size": 19.0, "mean_absolute_difference_in_changes_between_members_as_percent_of_their_mean_size": 30.8}}}, {"quantity": "the Fermi level's depth into the valence band, in eV", "methods_and_checks": ["Plane-wave PAW calculations in VASP 6.6.1 (our patched build) of ordered supercells with the undoped lattice, on r²SCAN's structures (with rVV10 in a layered host), with no spin–orbit coupling. Our own script unfolds their bands onto the host's. The rise of the absorption edge, or of the Fermi level over the valence edge, missed our check: for 10 donors in oxides and GaN, HSE06's was always above the measured one, by a median of 0.24 eV, or 82%, and the meta-GGAs' by 0.23 to 0.29 eV. It had the right order in 39 of the 41 pairs of one lab's samples that differ by over 0.05 eV. Between two shapes of cell, for 120 donors and acceptors in r²SCAN, the dopant's effect on the Fermi level differed by a median of 0.006 eV (2% of its depth), and for one in ten by over 0.04 eV (9%). Its effect on the mass differed by under 4% of the mass for nine in ten."], "members": [{"member": "0.463% of the Ge sites (2.0×10²⁰ cm⁻³)", "note": "In r²SCAN and TASK the undoped host has a valley further into the gap than the edge that is followed.", "r²SCAN": 0.148, "TASK": 0.163, "LAK": 0.143}, {"member": "0.781% of the Ge sites (3.4×10²⁰ cm⁻³)", "note": "In r²SCAN and TASK the undoped host has a valley further into the gap than the edge that is followed.", "r²SCAN": 0.208, "TASK": 0.228, "LAK": 0.201}, {"member": "1.56% of the Ge sites (6.8×10²⁰ cm⁻³)", "note": "In HSE06, r²SCAN and TASK the undoped host has a valley further into the gap than the edge that is followed.", "HSE06": 0.311, "r²SCAN": 0.313, "TASK": 0.343, "LAK": 0.303}, {"member": "1.85% of the Ge sites (8.1×10²⁰ cm⁻³)", "note": "In HSE06, r²SCAN and TASK the undoped host has a valley further into the gap than the edge that is followed.", "HSE06": 0.363, "r²SCAN": 0.358, "TASK": 0.391, "LAK": 0.349}, {"member": "3.12% of the Ge sites (1.4×10²¹ cm⁻³)", "note": "In HSE06, r²SCAN and TASK the undoped host has a valley further into the gap than the edge that is followed.", "HSE06": 0.464, "r²SCAN": 0.467, "TASK": 0.509, "LAK": 0.453}], "agreement": {"margin": 0.03, "all methods": {"on_each_member's_sign": {"agree": 5, "disagree": 0}, "on_each_pair's_order": {"agree": 10, "disagree": 0}}, "TASK against r²SCAN": {"on_each_member's_sign": {"agree": 5, "disagree": 0}, "on_each_pair's_order": {"agree": 10, "disagree": 0}, "mean_difference": 0.028, "mean_absolute_difference_as_percent_of_the_mean_size": 9.4, "mean_absolute_difference_in_changes_between_members_as_percent_of_their_mean_size": 8.5}, "LAK against r²SCAN": {"on_each_member's_sign": {"agree": 5, "disagree": 0}, "on_each_pair's_order": {"agree": 10, "disagree": 0}, "mean_difference": -0.009, "mean_absolute_difference_as_percent_of_the_mean_size": 3.0, "mean_absolute_difference_in_changes_between_members_as_percent_of_their_mean_size": 2.7}, "HSE06 against r²SCAN": {"on_each_member's_sign": {"agree": 3, "disagree": 0}, "on_each_pair's_order": {"agree": 3, "disagree": 0}, "mean_difference": 0.0, "mean_absolute_difference_as_percent_of_the_mean_size": 0.9, "mean_absolute_difference_in_changes_between_members_as_percent_of_their_mean_size": 5.2}}}, {"quantity": "the holes' optical mass, in free electron masses", "methods_and_checks": ["Plane-wave PAW calculations in VASP 6.6.1 (our patched build) of ordered supercells with the undoped lattice, on r²SCAN's structures (with rVV10 in a layered host), with no spin–orbit coupling. Our own script unfolds their bands onto the host's. The masses missed our check against measured plasma energies: for 10 pairs of host and dopant, HSE06's median error was 32%, and the meta-GGAs' 19 to 34%. In HSE06, Mo in In₂O₃ got no mass, and counts as a miss. P in Ge was within 1%, Sn in In₂O₃ about 10% too light, C in GaAs 45% too heavy, and Nb in SrTiO₃ 65% too light. Two labs' masses for Al in ZnO themselves differ by a factor of 1.8. Between two shapes of cell, for 120 donors and acceptors in r²SCAN, the dopant's effect on the Fermi level differed by a median of 0.006 eV (2% of its depth), and for one in ten by over 0.04 eV (9%). Its effect on the mass differed by under 4% of the mass for nine in ten."], "members": [{"member": "0.463% of the Ge sites (2.0×10²⁰ cm⁻³)", "note": "In r²SCAN and TASK the undoped host has a valley further into the gap than the edge that is followed.", "r²SCAN": 0.255, "TASK": 0.235, "LAK": 0.265}, {"member": "0.781% of the Ge sites (3.4×10²⁰ cm⁻³)", "note": "In r²SCAN and TASK the undoped host has a valley further into the gap than the edge that is followed.", "r²SCAN": 0.267, "TASK": 0.25, "LAK": 0.282}, {"member": "1.56% of the Ge sites (6.8×10²⁰ cm⁻³)", "note": "In HSE06, r²SCAN and TASK the undoped host has a valley further into the gap than the edge that is followed.", "HSE06": 0.285, "r²SCAN": 0.284, "TASK": 0.265, "LAK": 0.294}, {"member": "1.85% of the Ge sites (8.1×10²⁰ cm⁻³)", "note": "In HSE06, r²SCAN and TASK the undoped host has a valley further into the gap than the edge that is followed.", "HSE06": 0.289, "r²SCAN": 0.29, "TASK": 0.272, "LAK": 0.301}, {"member": "3.12% of the Ge sites (1.4×10²¹ cm⁻³)", "note": "In HSE06, r²SCAN and TASK the undoped host has a valley further into the gap than the edge that is followed.", "HSE06": 0.311, "r²SCAN": 0.313, "TASK": 0.295, "LAK": 0.325}], "agreement": {"margin": 0.02, "all methods": {"on_each_member's_sign": {"agree": 5, "disagree": 0}, "on_each_pair's_order": {"agree": 6, "disagree": 0, "too_close_to_tell": 4}}, "TASK against r²SCAN": {"on_each_member's_sign": {"agree": 5, "disagree": 0}, "on_each_pair's_order": {"agree": 7, "disagree": 0, "too_close_to_tell": 3}, "mean_difference": -0.0184, "mean_absolute_difference_as_percent_of_the_mean_size": 6.5, "mean_absolute_difference_in_changes_between_members_as_percent_of_their_mean_size": 5.0}, "LAK against r²SCAN": {"on_each_member's_sign": {"agree": 5, "disagree": 0}, "on_each_pair's_order": {"agree": 6, "disagree": 0, "too_close_to_tell": 4}, "mean_difference": 0.0116, "mean_absolute_difference_as_percent_of_the_mean_size": 4.1, "mean_absolute_difference_in_changes_between_members_as_percent_of_their_mean_size": 8.6}, "HSE06 against r²SCAN": {"on_each_member's_sign": {"agree": 3, "disagree": 0}, "on_each_pair's_order": {"agree": 2, "disagree": 0, "too_close_to_tell": 1}, "mean_difference": -0.000667, "mean_absolute_difference_as_percent_of_the_mean_size": 0.5, "mean_absolute_difference_in_changes_between_members_as_percent_of_their_mean_size": null}}}, {"quantity": "the holes' optical mass over that of the undoped host's rigid bands with as many, less one, in %", "methods_and_checks": ["Plane-wave PAW calculations in VASP 6.6.1 (our patched build) of ordered supercells with the undoped lattice, on r²SCAN's structures (with rVV10 in a layered host), with no spin–orbit coupling. Our own script unfolds their bands onto the host's. Between two shapes of cell, for 120 donors and acceptors in r²SCAN, the dopant's effect on the Fermi level differed by a median of 0.006 eV (2% of its depth), and for one in ten by over 0.04 eV (9%). Its effect on the mass differed by under 4% of the mass for nine in ten."], "members": [{"member": "0.463% of the Ge sites (2.0×10²⁰ cm⁻³)", "note": "In r²SCAN and TASK the undoped host has a valley further into the gap than the edge that is followed.", "r²SCAN": 1.0, "TASK": 2.0, "LAK": 2.0}, {"member": "0.781% of the Ge sites (3.4×10²⁰ cm⁻³)", "note": "In r²SCAN and TASK the undoped host has a valley further into the gap than the edge that is followed.", "r²SCAN": 3.0, "TASK": 3.0, "LAK": 4.0}, {"member": "1.56% of the Ge sites (6.8×10²⁰ cm⁻³)", "note": "In HSE06, r²SCAN and TASK the undoped host has a valley further into the gap than the edge that is followed.", "HSE06": 0.0, "r²SCAN": 1.0, "TASK": 1.0, "LAK": 1.0}, {"member": "1.85% of the Ge sites (8.1×10²⁰ cm⁻³)", "note": "In HSE06, r²SCAN and TASK the undoped host has a valley further into the gap than the edge that is followed.", "HSE06": -1.0, "r²SCAN": 1.0, "TASK": 1.0, "LAK": 1.0}, {"member": "3.12% of the Ge sites (1.4×10²¹ cm⁻³)", "note": "In HSE06, r²SCAN and TASK the undoped host has a valley further into the gap than the edge that is followed.", "HSE06": -1.0, "r²SCAN": 0.0, "TASK": 1.0, "LAK": 0.0}], "agreement": {"margin": 8.0, "all methods": {"on_each_member's_sign": {"agree": 0, "disagree": 0, "too_close_to_tell": 5}, "on_each_pair's_order": {"agree": 0, "disagree": 0, "too_close_to_tell": 10}}, "TASK against r²SCAN": {"on_each_member's_sign": {"agree": 0, "disagree": 0, "too_close_to_tell": 5}, "on_each_pair's_order": {"agree": 0, "disagree": 0, "too_close_to_tell": 10}, "mean_difference": 0.4, "mean_absolute_difference_as_percent_of_the_mean_size": null, "mean_absolute_difference_in_changes_between_members_as_percent_of_their_mean_size": null}, "LAK against r²SCAN": {"on_each_member's_sign": {"agree": 0, "disagree": 0, "too_close_to_tell": 5}, "on_each_pair's_order": {"agree": 0, "disagree": 0, "too_close_to_tell": 10}, "mean_difference": 0.4, "mean_absolute_difference_as_percent_of_the_mean_size": null, "mean_absolute_difference_in_changes_between_members_as_percent_of_their_mean_size": null}, "HSE06 against r²SCAN": {"on_each_member's_sign": {"agree": 0, "disagree": 0, "too_close_to_tell": 3}, "on_each_pair's_order": {"agree": 0, "disagree": 0, "too_close_to_tell": 3}, "mean_difference": -1.33, "mean_absolute_difference_as_percent_of_the_mean_size": null, "mean_absolute_difference_in_changes_between_members_as_percent_of_their_mean_size": null}}}, {"quantity": "the lattice's mean linear strain over the dopants' density, in Å³", "methods_and_checks": ["r²SCAN in VASP 6.6.1 (our patched build): the stress of an ordered supercell, relaxed at the undoped lattice, over the host's stiffness. Against measured lattices, for 17 dopants in Si, Ge, diamond, GaAs, GaSb and two oxides, the median error in the strain over the dopants' density was 0.25 Å³, or 9%, with every sign right, which passed our check. In those oxides, Nb's in SrTiO₃ was 1% too large, and Sn's in In₂O₃ 37% too small. It has no layered host."], "members": [{"member": "0.463% of the Ge sites (2.0×10²⁰ cm⁻³)", "note": "In r²SCAN and TASK the undoped host has a valley further into the gap than the edge that is followed.", "r²SCAN": 3.61}, {"member": "0.781% of the Ge sites (3.4×10²⁰ cm⁻³)", "note": "In r²SCAN and TASK the undoped host has a valley further into the gap than the edge that is followed.", "r²SCAN": 3.71}, {"member": "1.56% of the Ge sites (6.8×10²⁰ cm⁻³)", "note": "In HSE06, r²SCAN and TASK the undoped host has a valley further into the gap than the edge that is followed.", "r²SCAN": 3.71}, {"member": "1.85% of the Ge sites (8.1×10²⁰ cm⁻³)", "note": "In HSE06, r²SCAN and TASK the undoped host has a valley further into the gap than the edge that is followed.", "r²SCAN": 3.77}, {"member": "3.12% of the Ge sites (1.4×10²¹ cm⁻³)", "note": "In HSE06, r²SCAN and TASK the undoped host has a valley further into the gap than the edge that is followed.", "r²SCAN": 3.62}]}]}